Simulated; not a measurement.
{"formula": "AlTa2Te4", "space_group": "P2_1/c", "property": "electric field gradients and quadrupole couplings", "method": {"name": "r²SCAN+rVV10", "program": "dft", "known_error": "In our tests on 74 crystals, 83 quadrupole couplings of various elements lay typically 10% from the measured ones, and within 25% four times in five, though small ones can be far off."}, "notes": ["The gradients are for atoms at rest. Vzz is the tensor's principal value of largest size. A coupling is the size of eQVzz/h, for the isotope's tabulated quadrupole moment Q (Stone, IAEA, INDC(NDS)-0833, 2021). A site's number counts its element's sites in the structure's order.", "Spin–orbit coupling is left out, which can move the gradients at and beside Ta and Te. In our tests it moved some heavy elements' by next to nothing, and Bi's in Bi₂Se₃ by over half."], "values": {"sites": {"Al": {"Vzz_1e21_V_per_m2": -4.34, "asymmetry": 0.61, "Vzz_axis": "at 86° to its shortest bond (to Te)", "isotope": "27Al", "quadrupole_coupling_size_MHz": 15.4, "highest_NQR_line_MHz": 4.34}, "Ta1": {"Vzz_1e21_V_per_m2": -21.2, "asymmetry": 0.35, "isotope": "181Ta", "quadrupole_coupling_size_MHz": 1624, "highest_NQR_line_MHz": 344}, "Ta2": {"Vzz_1e21_V_per_m2": -21.3, "asymmetry": 0.34, "isotope": "181Ta", "quadrupole_coupling_size_MHz": 1633, "highest_NQR_line_MHz": 346}, "Te1": {"Vzz_1e21_V_per_m2": -13.3, "asymmetry": 0.29}, "Te2": {"Vzz_1e21_V_per_m2": -13.6, "asymmetry": 0.32}, "Te3": {"Vzz_1e21_V_per_m2": -13.3, "asymmetry": 0.32}, "Te4": {"Vzz_1e21_V_per_m2": -13.5, "asymmetry": 0.27}}}, "structure": {"cell": {"a": 6.464, "b": 8.104, "c": 14.854, "beta": 107.92}, "sites": [["Al", "4e", 0.25, 0.1243, 0.2506], ["Ta", "4e", 0.148, 0.0359, 0.7495], ["Ta", "4e", 0.3526, 0.7154, 0.7504], ["Te", "4e", 0.0631, 0.2374, 0.3801], ["Te", "4e", 0.1199, 0.7348, 0.38], ["Te", "4e", 0.38, 0.5134, 0.1194], ["Te", "4e", 0.4361, 0.0124, 0.1204]], "relaxed_in": "r²SCAN+rVV10", "starting_structure": "a guess, made by putting other elements into another crystal's structure, and relaxing or resizing it with learned potentials"}, "ground_state": {"method": "r²SCAN+rVV10", "program": "dft", "energy_above_hull_meV_per_atom": 0, "magnetic_order": "none"}, "notes_on_the_results": {"notes": ["By Löwdin's projections, Al's p orbital along the axis of Vzz holds 0.99 electrons, and the two across it 0.64 each on average. These counts move charge from anions to cations, so they compare only between sites with like neighbours, and to about 0.03 electron. In our tests such counts followed large changes of a gradient, but not always those of about 10%.", "At Ta1, Ta2, Te1, Te2, Te3 and Te4, a coarser mesh of k-points may change the gradient by up to a quarter, or by 0.04 × 10²¹ V/m² where it is small.", "The remaining notes are on the crystal's structure and ground state.", "The ground state's Fermi level lies about 0.7 eV below a gap of about 0.5 eV, with 4 holes between them for every 28 atoms."]}, "run_times": {"this_property": ["r²SCAN+rVV10 single point with electric field gradients, 2 runs (28 atoms): 33 s (72 k-points) and 50 s (140 k-points) on 16 vCPUs (AMD EPYC).", "r²SCAN+rVV10 single point (28 atoms, 120 k-points): 2.0 min on 16 vCPUs (AMD EPYC).", "Together these used 54 vCPU-minutes."]}}